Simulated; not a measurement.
{"formula": "LaMg2Au2Sn2", "space_group": "R-3m", "property": "Mössbauer parameters", "of": {"nucleus": "197Au"}, "method": {"name": "r²SCAN", "program": "dft", "known_error": "Those of linear gold(I) were 11 to 38% too small, and those of square-planar gold(III) up to 1.9 mm/s off, most of all where the measured one is near zero."}, "notes": ["Spin–orbit coupling is left out, which can move the gradients at and beside Au and Sn. In our tests it moved some heavy elements' by next to nothing, and Bi's in Bi₂Se₃ by over half."], "structure": {"cell": {"a": 4.603, "c": 26.156}, "sites": [["La", "3a", 0, 0, 0], ["Mg", "6c", 0, 0, 0.1388], ["Au", "6c", 0, 0, 0.4424], ["Sn", "6c", 0, 0, 0.2597]], "relaxed_in": "r²SCAN", "starting_structure": "a calculated one from the Alexandria database"}, "values": {"sites": {"Au": {"isomer_shift_mm_per_s": null, "quadrupole_splitting_mm_per_s": 0.41, "Vzz_1e21_V_per_m2": 3.85, "asymmetry": 0, "Vzz_axis": "along c (towards a neighbouring Au)"}}}, "ground_state": {"method": "r²SCAN", "program": "dft", "energy_above_hull_meV_per_atom": 51, "magnetic_order": "none"}, "notes_on_the_results": {"notes": ["The parameters are for atoms at rest. Velocities are for the γ ray of 77.3 keV. The splitting has the sign of eQVzz, for the ground level's tabulated quadrupole moment Q of +547 mb (Stone, IAEA, INDC(NDS)-0833, 2021).", "At Au the isomer shift comes out as +2.39 mm/s.", "At Au, a coarser mesh of k-points changes the quadrupole splitting by 0.04 mm/s.", "By Löwdin's projections in the DFT code, Au's d orbitals hold 9.72 electrons, and dxy + dx²−y² − (dxz + dyz)/2 − dz² is −0.05, with z along the axis of Vzz. These counts move charge from anions to cations, so they compare only between sites with like neighbours, and to about 0.03 electron. A positive imbalance makes Vzz more positive, but uneven p orbitals, which aren't counted, often outweigh it.", "The isomer shift is against a source in Pt, from the density at the nucleus by a straight line that is fitted to the measured shifts of 12 sites. It misses those by nearly a fifth of their range, so the shift isn't given as a value."]}, "run_times": {"this_property": ["r²SCAN single point with electric field gradients (7 atoms, 2,916 k-points): 75 s on 4 vCPUs (Intel Xeon).", "r²SCAN single point with electric field gradients on a coarser k-mesh as a check (7 atoms, 1,372 k-points): 41 s on 4 vCPUs (Intel Xeon).", "r²SCAN single point (7 atoms, 578 k-points): 13 s on 4 vCPUs (AMD EPYC).", "Together these used 8.6 vCPU-minutes."]}}